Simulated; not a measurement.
{"formula": "KUBr5", "space_group": "C2/c", "property": "electric field gradients and quadrupole couplings", "method": {"name": "r²SCAN+U (U = 1 eV on uranium)", "program": "dft", "known_error": "In our tests on 74 crystals, none a known magnet or with a U, 83 quadrupole couplings lay typically 10% from the measured ones, but small ones can be far off, and in four salts with nearly degenerate d orbitals Fe's Mössbauer splittings were mostly 1.6 to 3 times too large."}, "notes": ["The gradients are for atoms at rest. Vzz is the tensor's principal value of largest size. A coupling is the size of eQVzz/h, for the isotope's tabulated quadrupole moment Q (Stone, IAEA, INDC(NDS)-0833, 2021). A site's number counts its element's sites in the structure's order.", "Spin–orbit coupling is left out, which can move the gradients at and beside U. In our tests it moved some heavy elements' by next to nothing, and Bi's in Bi₂Se₃ by over half.", "The gradients are those of the magnetic state, whose order, uneven filling of the orbitals or slight distortion can give a site a gradient or an asymmetry that the structure's symmetry forbids. Where it makes a site's atoms differ, the largest is given. An NQR line leaves out the hyperfine field of that order, which would split it.", "The remaining notes are on the crystal's structure and ground state.", "The ground state's moments on uranium are the spins alone, without the orbital moments that spin–orbit coupling brings. The real moments on uranium, and their order, may be quite different, or they may vanish.", "In our tests on UO₂, CeO₂ and CeF₃, the gap in r²SCAN+U was about 1 to 3 eV too narrow (against the measured gaps in Chen and Kaltsoyannis, J. Phys. Chem. C 126, 11426, 2022; Lukens et al., Chemical Science, 2023; and Itoh et al., Journal of Luminescence, 2009).", "With spin–orbit coupling a gap in r²SCAN+U is usually too narrow, so it needn't be nearer the real one than the gap without.", "r²SCAN+U can choose the wrong magnetic order, or give one to a crystal that really has none."], "caution": "Some of these results are doubtful; see the notes after them.", "values": {"sites": {"K": {"Vzz_1e21_V_per_m2": -0.43, "asymmetry": 0.52, "isotope": "39K", "quadrupole_coupling_size_MHz": 0.626, "highest_NQR_line_MHz": 0.327}, "U": {"Vzz_1e21_V_per_m2": null}, "Br1": {"Vzz_1e21_V_per_m2": 18.0, "asymmetry": 0.42, "Vzz_axis": "along c", "isotope": "79Br", "quadrupole_coupling_size_MHz": 134, "highest_NQR_line_MHz": 69.1}, "Br2": {"Vzz_1e21_V_per_m2": 9.13, "asymmetry": 0.86, "Vzz_axis": "towards a neighbouring U", "isotope": "79Br", "quadrupole_coupling_size_MHz": 68.1, "highest_NQR_line_MHz": 38.0}, "Br3": {"Vzz_1e21_V_per_m2": 10.2, "asymmetry": 0.21, "Vzz_axis": "towards a neighbouring U", "isotope": "79Br", "quadrupole_coupling_size_MHz": 75.9, "highest_NQR_line_MHz": 38.2}}}, "structure": {"cell": {"a": 12.604, "b": 8.614, "c": 11.315, "beta": 113.63}, "sites": [["K", "4e", 0, 0.4712, 0.25], ["U", "4a", 0, 0, 0], ["Br", "4e", 0, 0.0782, 0.25], ["Br", "8f", 0.0873, 0.2948, 1.0042], ["Br", "8f", 0.2176, 0.1167, 0.6236]], "relaxed_in": "r²SCAN+U (U = 1 eV on uranium)", "starting_structure": "a calculated one from the Alexandria database"}, "ground_state": {"method": "r²SCAN+U", "program": "dft", "energy_above_hull_meV_per_atom": 39, "magnetic_order": "antiferromagnetic", "kind_of_order_is_decided_in_this_method": false}, "notes_on_the_results": {"notes": ["In 10²¹ V/m², Vzz comes out as +19.5 (asymmetry 0.33) at U. That isn't given as a value, since the f shell may be partly filled, and this calculation can't be relied on for which of its orbitals are filled.", "By Löwdin's projections, Br1's p orbital along the axis of Vzz holds 1.66 electrons, and the two across it 1.85 each on average; Br2's p orbital along the axis of Vzz holds 1.71 electrons, and the two across it 1.84 each on average; Br3's p orbital along the axis of Vzz holds 1.70 electrons, and the two across it 1.83 each on average. These counts move charge from anions to cations, so they compare only between sites with like neighbours, and to about 0.03 electron. In our tests an imbalance of under 0.2 electron followed the gradient poorly.", "Where the asymmetry is near 1, Vzz's sign and axis say little.", "The remaining notes are on the crystal's structure and ground state.", "The magnetic order is undecided, since the lowest states are too close to rank with confidence.", "The gap depends on the order: in r²SCAN+U and on the same k-points, another state, with a net moment of 2.0 μB per formula unit, has a gap that is 0.14 eV narrower.", "The electrons with a U may settle in several states, and this is the lowest that a search found in this cell."]}, "run_times": {"this_property": ["r²SCAN+U single point with electric field gradients (14 atoms, 75 k-points, spin-polarised): 54 s on 16 vCPUs (Intel Xeon).", "r²SCAN+U single point (14 atoms, 75 k-points, spin-polarised): 1.7 min on 16 vCPUs (Intel Xeon).", "Together these used 42 vCPU-minutes."]}}